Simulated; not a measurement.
{"what": "Modifying a surface, as before an etch: added H, on bare HfN(100)", "coverage": "24 H atoms in the cell, which is 29.4 per nm², or 3 for each (1×1) cell of the unreconstructed face", "series": "The coverage changes, through 1, 2, 4, 6, 8, 12, 16 and 24 in the cell.", "method": "Plane-wave PAW DFT in our DFT code, with a smooth cutoff centred on 570 eV, a shifted 4×4 mesh, a dipole correction, and Gaussian smearing of 0.2 eV, extrapolated to zero. Slabs and gases were relaxed in r²SCAN+rVV10. RPBE and rev-vdW-DF2 are single points on the r²SCAN+rVV10 structures and lattice, and of those only rev-vdW-DF2 has dispersion. The cell keeps the untreated lattice, so a modified layer can be strained. Energies have no zero-point, thermal or spin–orbit terms, and none is a barrier. Each slab's energy had a search for lower electronic states, spin-polarised ones included. Each gas is the lowest of a few shapes, in each functional's own lowest spin, which needn't be the measured ground state.", "starting_surface": "Hf₃₂N₃₂, over 81.5 Å². The slab was cut from the bulk crystal, with 4 atomic layers. The lowest 2 are held at the bulk's places.", "search": "Basin hopping with short anneals, on the learned potentials PET-MAD-XS and PET-MAD-S (1.6), which have no spin, tried 17,278 structures, with the added atoms on the surface, in its bonds and beneath it. From the lowest, 200 more were tried on another learned potential. The lowest structures on like materials, at a neighbouring coverage (after a further search) and with other added elements were also tried here, first on a learned potential. The structure shown was missed by this coverage's own search, and found by a further search from a neighbouring coverage's lowest. The surface's own atoms could move, but none was added or lost. A structure didn't count if a molecule had come off (but for a hydride that hydrogen bonds hold), if two like added atoms had bonded, if one lay among the held atoms, or if it stood over 6 Å above the starting top. DFT calculated 24 of them and relaxed 6, with PET-MAD-S choosing the optimiser's steps. DFT ranked them without spin, apart from the few that had a search for lower states. The lowest in this cell needn't be the real surface's form, nor one that it can reach.", "known_errors": "This surface's values haven't been checked against measurements. On elemental metals, r²SCAN+rVV10 overbound 14 measured adatoms by a mean 12% of their bonds (0.41 eV), and RPBE erred by 5%. Against nine measured enthalpies of reactions among main-group gases, the bare electronic energies were off by a mean 2% (0.16 eV) in r²SCAN+rVV10, 8% in RPBE, 5% in rev-vdW-DF2 and 2% in HSE06. Against four of tungsten's fluorides, which also lack spin–orbit coupling, r²SCAN+rVV10 overbound by a mean 7% (0.9 eV). Removal energies haven't been checked against measurements, and aren't etch rates. They can jump by several eV between coverages, with how well the hole heals. Of about 1,600 whose remaining atoms another calculation also reached, a fifth were over 10% lower with the rest in its lowest known form. RPBE's removal energies can be far below the others'. In one test each on Si, TiN and HfO₂, relaxing the slabs in RPBE at its own volume raised them by 1, 5 and 19% (up to 0.65 eV), which closed under a fifth of that difference. A second search, twice as hard and from another seed, ended over 0.05 eV a cell above or below the first in 3 of 78 plain overlayers, and in 33 of 76 rebuilt layers. Those 33 differed by a median 3% of the mean reaction energy (0.04 eV), and four by over 10%. On the same structures and one k-point, VASP differed from our DFT code by a mean 0.7% in both 173 reaction energies (0.01 eV) and 100 removal energies (0.03 eV). Lower structures can still have been missed. A rebuilt layer's shift of levels depends on the structure that its search ended in, which all the methods share. In 76 such layers a second search moved it by a mean 22% (0.24 eV) in r²SCAN+rVV10, and by up to 2 eV, with a change of sign. It moved 78 plain overlayers' shifts by a mean 4%, and seven of those by 0.05 to 0.5 eV.", "doubts": ["Some of these results are doubtful; see the notes after them."], "lowest_structure_in_r²SCAN+rVV10": "Back bonds broken in the cell: 10. Added atoms that lie beneath a neighbour, other than H on N, O or a halogen: 4. Formed, and still on the surface: 2 NH₃ (2 bonded to an atom of the surface).", "reaction_energies_eV (negative is downhill)": [{"reaction": "1/2 H₂(g) → H(surface)", "mean_from_the_starting_surface": {"r²SCAN+rVV10": -0.24, "RPBE": -0.04, "rev-vdW-DF2": -0.14}, "methods_on_its_sign": "they agree", "mean_from_16_to_24_in_the_cell": {"r²SCAN+rVV10": -0.12, "RPBE": 0.05, "rev-vdW-DF2": -0.07}}, {"reaction": "H(g) → H(surface)", "mean_from_the_starting_surface": {"r²SCAN+rVV10": -2.58, "RPBE": -2.33, "rev-vdW-DF2": -2.57}, "methods_on_its_sign": "they agree"}], "taking_off_an_atom": {"about": "The energy to take one atom of the surface into the gas, alone or with ligands from within 5 Å. PET-MAD-S ranked up to 12 unlike atoms that have enough within that reach, mostly with only their own and the nearest others, and DFT relaxed what the easiest of those left behind. That had no further search, so each value is an upper bound on its reaction's energy in this cell. A lone atom was taken from a modified site. Bonds and moves are net changes, since a like atom can drop into the hole. Only these products were tried.", "from_this_surface": [{"leaves_as": "Hf(g)", "its_unpaired_electrons_in_r²SCAN+rVV10": 2, "energy_eV": {"r²SCAN+rVV10": 10.59, "RPBE": 8.61, "rev-vdW-DF2": 10.65}, "methods_on_the_sign": "they agree", "bonds_cut": {"Hf–N": 5, "Hf–H": 3}, "net_bonds_gained_by_the_rest": {"Hf–H": 3, "Hf–N": -2}, "atoms_tried": 7, "largest_move_of_the_rest_Å": 1.71, "doubts": ["Some of these results are doubtful; see the notes after them."], "notes_on_the_results": {"doubts": ["It's magnetic in r²SCAN+rVV10 (0.8 μB over all atoms) but hardly or not at all in RPBE, so that may be r²SCAN's known excess of magnetism."]}}, {"leaves_as": "NH₃(g)", "its_unpaired_electrons_in_r²SCAN+rVV10": 0, "energy_eV": {"r²SCAN+rVV10": 1.47, "RPBE": 0.69, "rev-vdW-DF2": 1.35}, "methods_on_the_sign": "they agree", "bonds_cut": {"Hf–N": 1}, "its_ligands": "It had 3 of its 3 ligands already.", "atoms_tried": 8, "largest_move_of_the_rest_Å": 0.2, "doubts": ["Some of these results are doubtful; see the notes after them."], "notes_on_the_results": {"doubts": ["It's magnetic in r²SCAN+rVV10 (1.2 μB over all atoms) but hardly or not at all in RPBE, so that may be r²SCAN's known excess of magnetism."]}}], "from_the_starting_surface": [{"leaves_as": "Hf(g)", "its_unpaired_electrons_in_r²SCAN+rVV10": 2, "energy_eV": {"r²SCAN+rVV10": 8.68, "RPBE": 7.59, "rev-vdW-DF2": 8.72}, "methods_on_the_sign": "they agree", "bonds_cut": {"Hf–N": 5}, "atoms_tried": 1, "largest_move_of_the_rest_Å": 0.16}]}, "the_modified_layer": {"about": "All in r²SCAN+rVV10, as means over each group. For the surface's own atoms, two numbers are the values before and after the modification. Bonds are judged by distance. A back bond joins two of the starting surface's atoms, other than H and terminal groups, and counts as broken once it's 25% longer or another atom has gone into it. ICOHP (more negative for a stronger covalent bond, and not a bond energy) and the bond order ICOBI come from our DFT code's own, still provisional projection, and compare only between bonds of the same elements. Bader's charges are left out where their basins are in doubt. Löwdin's depend on the projection, and show only trends.", "added_atoms": [{"atoms": "14 H, bonded to 2 Hf", "height_over_those_Å": 1.16, "Bader_charge_e": -0.52, "Löwdin_charge_e": -0.2, "H–Hf": {"length_Å": 1.991, "range_Å": [1.92, 2.08], "ICOHP_eV": -2.42, "ICOBI": 0.4}}, {"atoms": "6 H, bonded to 1 N", "height_over_those_Å": 0.34, "Bader_charge_e": 0.42, "Löwdin_charge_e": 0.35, "H–N": {"length_Å": 1.018, "ICOHP_eV": -8.86, "ICOBI": 0.84}}, {"atoms": "4 H, bonded to 3 Hf, with at least one of those over 0.6 Å above it", "height_over_those_Å": 0.07, "Bader_charge_e": -0.59, "Löwdin_charge_e": -0.18, "H–Hf": {"length_Å": 1.998, "range_Å": [1.96, 2.03], "ICOHP_eV": -2.07, "ICOBI": 0.27}}], "lowest_and_highest_added_atom_over_the_starting_top_Å": [-0.47, 3.15], "mean_distance_to_the_nearest_like_added_atom_Å": {"H": 1.94}, "the_surface's_atoms": [{"atoms": "2 Hf, bonded to 2 H of the added atoms", "rise_Å": 0.11, "Bader_charge_e": [1.95, 2.1], "change_of_Löwdin_charge_e": 0.08, "back_bonds_an_atom": {"before": 6.0, "kept": 5.0, "broken": 1.0}, "kept_back_bonds": {"to": "N", "length_Å": [2.256, 2.29], "ICOHP_eV": [-3.53, -3.58], "ICOBI": [0.435, 0.479]}}, {"atoms": "1 Hf, bonded to 3 H of the added atoms", "rise_Å": 0.47, "Bader_charge_e": [2.04, 2.28], "change_of_Löwdin_charge_e": 0.1, "back_bonds_an_atom": {"before": 5.0, "kept": 5.0}, "kept_back_bonds": {"to": "N", "length_Å": [2.238, 2.33], "ICOHP_eV": [-4.08, -3.33], "ICOBI": [0.585, 0.456]}}, {"atoms": "3 Hf, bonded to 4 H of the added atoms", "rise_Å": 0.54, "Bader_charge_e": [2.04, 2.26], "change_of_Löwdin_charge_e": 0.06, "back_bonds_an_atom": {"before": 5.0, "kept": 4.0, "broken": 1.0}, "kept_back_bonds": {"to": "N", "length_Å": [2.253, 2.324], "ICOHP_eV": [-4.03, -3.35], "ICOBI": [0.572, 0.467]}}, {"atoms": "3 Hf, bonded to 5 H of the added atoms", "rise_Å": 0.52, "Bader_charge_e": [2.04, 2.24], "change_of_Löwdin_charge_e": 0.01, "back_bonds_an_atom": {"before": 5.0, "kept": 4.0, "broken": 1.0, "new": {"Hf": 0.3}}, "kept_back_bonds": {"to": "N", "length_Å": [2.232, 2.39], "ICOHP_eV": [-4.11, -3.04], "ICOBI": [0.591, 0.43]}}, {"atoms": "1 Hf, bonded to 6 H of the added atoms", "rise_Å": 0.43, "Bader_charge_e": [2.04, 2.21], "change_of_Löwdin_charge_e": -0.04, "back_bonds_an_atom": {"before": 5.0, "kept": 3.0, "broken": 2.0, "new": {"Hf": 1.0}}, "kept_back_bonds": {"to": "N", "length_Å": [2.222, 2.326], "ICOHP_eV": [-4.15, -3.38], "ICOBI": [0.601, 0.467]}}, {"atoms": "2 lifted N, bonded to 3 H of the added atoms", "rise_Å": 2.45, "Bader_charge_e": [-1.97, -1.18], "change_of_Löwdin_charge_e": 0.12, "back_bonds_an_atom": {"before": 5.0, "kept": 1.0, "broken": 4.0}, "kept_back_bonds": {"to": "Hf", "length_Å": [2.264, 2.347], "ICOHP_eV": [-3.98, -3.28], "ICOBI": [0.562, 0.446]}}], "broken_back_bonds_in_the_cell": 10, "the_cell's_net_and_summed_absolute_moments_μB": {"after": [1.37, 1.2], "note": "1.2 of that last sum lies on the held atoms at the slab's back, and not in the modified layer."}}, "levels_eV": {"work_function_before_and_after": {"r²SCAN+rVV10": [2.45, 3.46], "RPBE": [2.22, 3.35], "rev-vdW-DF2": [2.84, 3.68]}, "its_change": {"r²SCAN+rVV10": 1.01, "RPBE": 1.13, "rev-vdW-DF2": 0.84}}, "other_structures": {"others_that_r²SCAN+rVV10_relaxed_to_within_0.01_to_0.2_eV_a_cell": 0, "some_with_other_sites_or_bonds (which needn't be the next lowest)": [{"r²SCAN+rVV10_energy_above_this_one_eV_a_cell": 0.99, "added_atoms": "14 H bonded to 2 Hf; 6 H bonded to 1 N; 4 H bonded to 3 Hf, with at least one of those over 0.6 Å above it. Broken bonds of the surface's own: 12."}, {"r²SCAN+rVV10_energy_above_this_one_eV_a_cell": 6.32, "added_atoms": "16 H bonded to 2 Hf; 8 H bonded to 1 N. Broken bonds of the surface's own: 0."}]}, "structure": {"about": "Relaxed in r²SCAN+rVV10, in Cartesian Å, and without its 32 deepest atoms.", "cell": [[9.03, 0.0, 0.0], [0.0, 9.03, 0.0], [0.0, 0.0, 26.0]], "added": ["H 2.40 7.05 11.99", "H 8.73 4.40 11.87", "H 3.91 7.54 11.59", "H 8.27 2.86 11.51", "H 2.63 8.60 11.47", "H 7.21 4.12 11.30", "H 1.14 1.03 10.59", "H 3.50 1.11 10.54", "H 3.49 3.34 10.52", "H 1.32 3.35 10.50", "H 5.57 8.02 10.47", "H 3.40 5.51 10.45", "H 1.13 5.63 10.44", "H 7.82 1.15 10.43", "H 5.64 1.20 10.41", "H 5.71 5.62 10.36", "H 7.87 7.88 10.33", "H 5.83 3.45 10.20", "H 0.86 7.68 10.15", "H 7.95 5.71 9.68", "H 7.43 3.90 8.46", "H 0.67 6.14 8.39", "H 8.40 7.42 8.37", "H 6.12 5.14 8.37"], "others": ["N 2.93 7.63 11.35", "N 8.18 3.84 11.23", "Hf 2.33 2.19 9.34", "Hf 2.33 6.72 9.28", "Hf 9.00 0.09 9.22", "Hf 4.44 4.50 9.20", "Hf 0.24 4.35 9.20", "Hf 4.52 0.11 9.16", "Hf 6.58 6.96 9.11", "Hf 6.73 2.11 9.06", "N 2.31 9.01 8.66", "N 0.09 2.21 8.65", "N 4.41 6.89 8.64", "N 2.34 4.41 8.60", "N 4.50 2.23 8.57", "N 6.67 0.07 8.56", "Hf 6.79 4.53 6.63", "Hf 9.03 6.76 6.62", "Hf 2.25 9.02 6.62", "N 6.78 2.26 6.59", "N 6.74 6.79 6.59", "N 0.02 4.49 6.58", "N 0.01 0.01 6.57", "Hf 0.02 2.25 6.57", "Hf 4.49 6.78 6.57", "N 4.51 4.52 6.56", "Hf 2.27 4.50 6.55", "Hf 4.51 2.27 6.54", "N 2.26 6.77 6.54", "N 4.50 0.01 6.53", "N 2.27 2.23 6.51", "Hf 6.77 0.00 6.50"]}, "notes_on_the_results": {"doubts": ["It's magnetic in r²SCAN+rVV10 (1.2 μB over all atoms) but hardly or not at all in RPBE, so that may be r²SCAN's known excess of magnetism."]}, "run_times": ["r²SCAN+rVV10 relaxation of the starting surface in our DFT code, with other functionals' single points (64 atoms): 7,246 s on 16 vCPUs (Intel Xeon).", "r²SCAN+rVV10 relaxations of a gas in our DFT code, with other functionals' single points, 4 runs (1 to 4 atoms): 29 to 1,340 s each on 8 vCPUs (AMD EPYC, Intel Xeon).", "relaxations with the treatment undone, on the learned potential PET-MAD-S (1.6): 29 s on 32 vCPUs (AMD EPYC 9755).", "r²SCAN+rVV10 relaxations of the surfaces that products leave behind, in our DFT code, with other functionals' single points, 2 runs (63 to 84 atoms): 1,274 to 8,215 s each on 32 vCPUs (AMD EPYC, AMD EPYC 9755).", "basin hopping on the learned potentials PET-MAD-XS and PET-MAD-S (1.6), 3 runs (88 atoms): 1,435 to 2,980 s each on 16 vCPUs (AMD EPYC, Intel Xeon).", "random changes to structures, with no calculation: 10 s on 4 vCPUs (Intel Xeon).", "relaxations with a learned potential, and not DFT, 4 runs (88 atoms): 1 to 22 s each on one shared H100.", "r²SCAN+rVV10 relaxations of a coverage's candidates in our DFT code, with other functionals' single points, 2 runs (88 atoms): 4,334 to 9,631 s each on 32 vCPUs (AMD EPYC 9755)."]}